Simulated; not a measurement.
{"formula": "Na2AcAlH8", "space_group": "P2/m", "property": "relaxed structure and formation energy", "method": {"name": "r²SCAN", "program": "dft", "known_error": "On compounds other than oxides and halides in our tests, it missed measured formation enthalpies by 0.06 eV per atom and volumes by 1.6% on average."}, "notes": ["A learned potential took the relaxation's first steps, and DFT finished it. No distortion of lower symmetry was looked for, except any that an order of spins or orbitals brings, so the crystal may be unstable against one.", "The values with spin–orbit coupling rest on a further run, with no atom moved. All the others leave it out.", "The hull is built from a list of measured and predicted phases of these elements, in the same method. Most of those were relaxed by a learned potential and then loosely by DFT, which in a few left the potential's cell as it was.", "The formation energy leaves out zero-point energy, which matters with so much hydrogen.", "A label such as H1 counts that element's sites, in the structure's order.", "The formation energy is relative to bcc Na, fcc Ac, fcc Al and H₂ molecules.", "Our list of phases has no other structure of this formula, so none was compared.", "Actinium has no stable isotope, so this crystal is radioactive.", "The gap in r²SCAN is typically 20 to 30% too narrow, by our tests."], "structure": {"cell": {"a": 4.869, "b": 4.761, "c": 6.446, "beta": 111.27}, "sites": [["Na", "2m", 0.3665, 0, 0.7129], ["Ac", "1b", 0, 0.5, 0], ["Al", "1h", 0.5, 0.5, 0.5], ["H", "2m", 0.2138, 0, 0.9806], ["H", "2n", 0.4244, 0.5, 0.7595], ["H", "4o", 0.2379, 0.2557, 0.3725]], "relaxed_in": "r²SCAN", "before_relaxation": {"source": "a calculated one from the Alexandria database", "space_group": "P2/m", "cell": {"a": 4.768, "b": 4.743, "c": 6.443, "beta": 111.19}, "sites": [["Na", "2m", 0.3531, 0, 0.7123], ["Ac", "1b", 0, 0.5, 0], ["Al", "1h", 0.5, 0.5, 0.5], ["H", "2m", 0.2142, 0, 0.9875], ["H", "2n", 0.4187, 0.5, 0.7604], ["H", "4o", 0.2307, 0.2535, 0.3702]]}}, "values": {"formation_energy_eV_per_atom": -0.342, "energy_above_hull_meV_per_atom": 52, "cohesive_energy_eV_per_atom": 2.67, "band_gap_eV": 1.88, "gap_is_direct": true, "least_direct_gap_eV": 1.88, "density_g_per_cm3": 3.67, "volume_Å3_per_atom": 11.6, "magnetic_order": "none", "formation_energy_with_spin_orbit_eV_per_atom": -0.341, "band_gap_with_spin_orbit_eV": 1.89, "least_direct_gap_with_spin_orbit_eV": 1.89, "dimensions_of_bonding": 3, "is_polar": false, "nearest_neighbours_Å": {"Al–H": 1.7, "Na–H": 2.11, "Ac–H": 2.54}, "neighbours": {"Na": "8 H at 2.11 to 2.50 Å", "Ac": "12 H (10 at 2.54 to 2.67 and 2 at 3.00 Å) [distorted AcH₁₂ icosahedron]", "Al": "6 H (4 at 1.70 and 2 at 1.84 Å) [AlH₆ octahedron, angles 86 to 94°]", "H1": "2 Na at 2.11 and 2.27 Å (104° apart) and 2 Ac at 2.62 Å", "H2": "1 Al at 1.84 Å, 2 Na at 2.40 Å and 2 Ac at 2.67 and 3.00 Å", "H3": "1 Al at 1.70 Å, 2 Na at 2.39 and 2.50 Å and 1 Ac at 2.54 Å"}, "shortest_distances_of_other_pairs_Å": {"Na–Al": 2.94, "Ac–Al": 3.26, "Na–Na": 3.44, "Na–Ac": 3.8}, "lowest_mixture_of_other_formulas": [{"formula": "Na3AlH6", "space_group": "P2_1/c", "share_of_atoms": 0.556, "formation_energy_eV_per_atom": -0.265, "structure_is_from": "the Materials Project"}, {"formula": "AcH3", "space_group": "Fm-3m", "share_of_atoms": 0.222, "formation_energy_eV_per_atom": -0.675, "structure_is_from": "the Materials Project"}, {"formula": "AcAlH6", "space_group": "R-3m", "share_of_atoms": 0.222, "formation_energy_eV_per_atom": -0.436, "structure_is_by_analogy": true}], "energy_above_that_mixture_meV_per_atom": 52}, "notes_on_the_results": {"notes": ["Through its 8 H, Na shares faces with 1 Na, 2 Ac and 2 Al, edges with 1 Na and 2 Ac, and corners with 2 Na and 2 Ac. Through its 12 H, Ac shares faces with 4 Na and 2 Al, edges with 4 Na and 4 Ac, and corners with 4 Na and 2 Al. Through its 6 H, Al shares faces with 4 Na and 2 Ac, and corners with 2 Ac.", "No moments survive from a start with parallel spins.", "The band gap is direct, at Γ."]}, "run_times": {"relaxation_and_ground_state": ["The learned potential PET-MAD, first guess at the structure, which DFT may not use (12 atoms): 10 s on 4 vCPUs (AMD EPYC).", "r²SCAN single point, 3 runs (12 atoms): from 7 s (48 k-points) to 26 s (72 k-points, spin-polarised) on 4 vCPUs (Intel Xeon), summing to 54 s.", "r²SCAN relaxation (12 atoms, 72 k-points, 7 steps): 47 s on 4 vCPUs (Intel Xeon).", "r²SCAN single point with band energies (12 atoms, 72 k-points, bands at 159 k-points): 7 s on 16 vCPUs (Intel Xeon).", "r²SCAN single point with band energies (12 atoms, 72 k-points, bands at 21 k-points): 10 s on 4 vCPUs (Intel Xeon).", "r²SCAN+SOC single point with band energies (12 atoms, 48 k-points, bands at 13 k-points): 11 s on 16 vCPUs (Intel Xeon).", "Together these used 13 vCPU-minutes."]}}